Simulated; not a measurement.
{"formula": "Pt3Au2Ga8", "space_group": "Cmmm", "property": "Bader charges", "method": {"name": "r²SCAN, with Bader's analysis of the density", "program": "our DFT code", "known_error": "In our tests on over 100 crystals, our DFT code's and VASP's mean charges of an element differed by 0.01 e in the median, and by about 0.3 e at most, in perchlorates, where our DFT code's match a calculation with all the electrons."}, "notes": ["Sites are numbered by element in the order of the structure's list, and are given only where an element's atoms differ by 0.05 e or more.", "A Bader charge is not an oxidation state: in a salt it's usually smaller, and in an alloy it also counts how the atoms share the space.", "Our own script averages the atoms' charges, and gives any maximum of the density on a bond between two like atoms of a non-metal or metalloid to those atoms.", "Electrons between the atoms, as in an electride, count as an atom's unless the density has a maximum there.", "The values leave out spin–orbit coupling."], "values": {"mean_charges_e": {"Pt": -1.05, "Au": -1.04, "Ga": 0.65}, "charges_of_unlike_sites_e": {"Pt1": -0.72, "Pt2": -1.21}, "mean_basin_volumes_Å3": {"Pt": 21.2, "Au": 23.6, "Ga": 14.4}}, "structure": {"cell": {"a": 8.566, "b": 12.447, "c": 4.245}, "sites": [["Pt", "2a", 0, 0, 0], ["Pt", "4h", 0.248, 0, 0.5], ["Au", "4i", 0, 0.2572, 0], ["Ga", "4j", 0, 0.1312, 0.5], ["Ga", "4j", 0, 0.3851, 0.5], ["Ga", "8p", 0.2443, 0.3761, 0]], "relaxed_in": "r²SCAN", "starting_structure": "a calculated one from the Alexandria database"}, "ground_state": {"method": "r²SCAN", "program": "our DFT code", "energy_above_hull_meV_per_atom": 105, "magnetic_order": "none"}, "notes_on_the_results": {"notes": ["The remaining notes are on the crystal's structure and ground state.", "The crystal's relaxation began in space group P2/m with 13 atoms in the primitive cell, and ended within 0.03 Å of the higher symmetry of space group Cmmm."]}, "run_times": {"this_property": ["Our DFT code, r²SCAN single point with Bader charges (13 atoms, 384 k-points): 47 s on 16 vCPUs (Intel Xeon)."]}}